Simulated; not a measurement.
{"formula": "YGaO3", "space_group": "Pnma", "property": "point defect", "of": {"defect": "F on O's site", "site": ["O", "8d", 0.197, 0.5543, 0.6952]}, "method": {"name": "HSE06 supercell at one k-point, with the atoms held where r²SCAN left them after a search in PBEsol, and corrected for its size", "program": "VASP 6.6.1, with our DFT code for the band gap and the permittivities, and pydefect 0.10.1 for the correction", "known_error": "Twenty donors' levels were 0.13 eV from measured ones on average, but the eight deeper than 0.1 eV were 0.3 off and the worst 1.2."}, "notes": ["Only the nearest neighbours are listed, so longer bonds may be left out.", "The remaining notes are on the crystal's structure and ground state.", "The gap in r²SCAN is typically 20 to 30% too narrow, by our tests."], "caution": "Some of these results are doubtful; see the notes after them.", "values": {"host_band_gap_eV": 5.82, "stable_charges": [1, -1], "further_charges_may_be_stable": true, "transition_levels": [{"charges": "+1/-1", "above_valence_band_eV": 5.68, "below_conduction_band_eV": 0.13}]}, "structure": {"cell": {"a": 5.536, "b": 7.545, "c": 5.256}, "sites": [["Y", "4c", 0.0671, 0.25, 0.4821], ["Ga", "4a", 0, 0, 0], ["O", "4c", 0.4651, 0.25, 0.6057], ["O", "8d", 0.197, 0.5543, 0.6952]], "relaxed_in": "r²SCAN", "starting_structure": "a calculated one from the Materials Cloud three-dimensional crystals database, as copied in the data set Massive Atomic Diversity"}, "ground_state": {"method": "r²SCAN", "program": "our DFT code", "energy_above_hull_meV_per_atom": 31, "magnetic_order": "none"}, "notes_on_the_results": {"notes": ["Charges from +1 to −1 were calculated, in a supercell of 80 atoms whose images lie 10.5 Å apart. There, at one mean-value k-point, away from Γ, VASP relaxed ten defect structures with PBEsol, and then, with r²SCAN, the best at each charge that the defect held. A relaxation stops, often at its first step in the second functional, once it is predicted to gain under 4 meV more in the first or 8 meV in the second, and that gain is counted. One that runs out of steps may have up to 50 meV left. The size correction (after Kumagai and Oba) uses a static permittivity of 17.5 to 19.9 by axis. Of two sites it is on the one that is lowest at a charge of +1, by 0.01 eV in PBEsol. Its other charges were started only there, and on another site its levels may differ.", "VASP then ran HSE06 on three of the defect's structures and on the perfect cell, with the atoms held. Those are the states that were stable in r²SCAN or might become so, and the hybrid hasn't tested any other charge. The valence-band top is the perfect cell's highest level, moved by r²SCAN's step from its k-point to the true top, and the gap of 5.8 eV is HSE06's by our DFT code.", "As the Fermi level rises through the gap, the defect's charge goes from +1 to −1. (+1/−1) lies 5.68 eV above the valence-band top and 0.13 eV below the conduction-band bottom. It takes more than one electron at once (negative U), and there the charge 0 lies 0.12 eV higher by a hydrogen-like estimate.", "Counting from the valence-band top, the study from r²SCAN's energies, in the same gap, has (+1/0) at 5.59 eV; (0/−1) unsettled at 5.82 eV. That study's energy at a charge of 0 isn't plain r²SCAN's, whose self-interaction tends to spread a carrier. The trapped electron's energy is taken from its orbital, as calculated in the same structure without that carrier. Not all of that study's levels are settled.", "At a charge of +1, it has 2 Ga at 2.14 to 2.17 Å and 3 Y at 2.35 to 2.73 Å, where O had 2 Ga at 1.98 to 2.01 Å and 3 Y at 2.28 to 2.65 Å. At a charge of −1, it has 1 Ga at 1.87 Å and 2 Y at 2.21 to 2.44 Å, where O had 2 Ga at 1.98 to 2.01 Å and 3 Y at 2.28 to 2.65 Å (of which 1 Y is now 3.06 Å away and 1 Ga is now 2.61 Å away), and lies 0.8 Å off the site.", "A charge of 0 came out stable in r²SCAN, and here its energy is only an estimate, so the level that skips it may be false.", "HSE06 often makes so wide a gap too narrow, by a few tenths of an eV or, in the widest, by over 2 eV, so levels may lie further from one edge or both than is given, and one just inside the true gap may be missed."]}, "run_times": {"this_property": ["Our DFT code, r²SCAN single point (20 atoms, 54 k-points): 10 s on 4 vCPUs (AMD EPYC).", "Our DFT code, HSE06 single point with band energies (20 atoms, 24 k-points, bands at 2 k-points): 43 s on 16 vCPUs (AMD EPYC).", "Our DFT code, r²SCAN single point with band energies (20 atoms, 96 k-points, bands at 4 k-points): 16 s on 4 vCPUs (AMD EPYC).", "Our DFT code, r²SCAN DFPT Γ-point phonons, permittivity and Born charges with their ground state (20 atoms, 54 k-points, further k-points of its own for the field's response): 30 s on 16 vCPUs (AMD EPYC).", "pydefect, finite-size charge corrections, 17 runs: 2 to 3 s each on 4 vCPUs, summing to 42 s.", "Its runs, timed or not, include those on the perfect crystal, and the semilocal search for the defect's structures."]}}